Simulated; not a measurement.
{"formula": "Ba4SbTe2I", "space_group": "P2/m", "property": "electric field gradients and quadrupole couplings", "method": {"name": "r²SCAN+rVV10", "program": "dft", "known_error": "In our tests on 74 crystals, 83 quadrupole couplings of various elements lay typically 10% from the measured ones, and within 25% four times in five, though small ones can be far off."}, "notes": ["The gradients are for atoms at rest. Vzz is the tensor's principal value of largest size. A coupling is the size of eQVzz/h, for the isotope's tabulated quadrupole moment Q (Stone, IAEA, INDC(NDS)-0833, 2021). A site's number counts its element's sites in the structure's order.", "Spin–orbit coupling is left out, which can move the gradients at and beside Sb, Te and I. In our tests it moved some heavy elements' by next to nothing, and Bi's in Bi₂Se₃ by over half.", "The remaining notes are on the crystal's structure and ground state.", "Without spin–orbit coupling, a narrow gap in r²SCAN+rVV10 of a compound of Sb, Te, Hg or Tl can be too wide as well as too narrow.", "With spin–orbit coupling a gap in r²SCAN+rVV10 is usually too narrow, so it needn't be nearer the real one than the gap without."], "structure": {"cell": {"a": 8.615, "b": 5, "c": 8.605, "beta": 109.04}, "sites": [["Ba", "2m", 0.2585, 0, 0.768], ["Ba", "2n", 0.2475, 0.5, 0.2381], ["Sb", "1a", 0, 0, 0], ["Te", "1e", 0.5, 0.5, 0], ["Te", "1g", 0.5, 0, 0.5], ["I", "1f", 0, 0.5, 0.5]], "relaxed_in": "r²SCAN+rVV10", "starting_structure": "a calculated one from the Alexandria database"}, "values": {"sites": {"Ba1": {"Vzz_1e21_V_per_m2": -9.38, "asymmetry": 0.14, "isotope": "137Ba", "quadrupole_coupling_size_MHz": 53.5, "highest_NQR_line_MHz": 26.8}, "Ba2": {"Vzz_1e21_V_per_m2": 7.47, "asymmetry": 0.08, "isotope": "137Ba", "quadrupole_coupling_size_MHz": 42.6, "highest_NQR_line_MHz": 21.3}, "Sb": {"Vzz_1e21_V_per_m2": 3.56, "asymmetry": 0.14, "isotope": "121Sb", "quadrupole_coupling_size_MHz": 46.8, "highest_NQR_line_MHz": 14.0}, "Te1": {"Vzz_1e21_V_per_m2": -4.69, "asymmetry": 0.4}, "Te2": {"Vzz_1e21_V_per_m2": 4.41, "asymmetry": 0.75}, "I": {"Vzz_1e21_V_per_m2": -5.16, "asymmetry": 0.21, "Vzz_axis": "towards a neighbouring Ba", "isotope": "127I", "quadrupole_coupling_size_MHz": 85.8, "highest_NQR_line_MHz": 25.5}}}, "ground_state": {"method": "r²SCAN+rVV10", "program": "dft", "energy_above_hull_meV_per_atom": 23, "magnetic_order": "none"}, "notes_on_the_results": {"notes": ["By Löwdin's projections, I's p orbital along the axis of Vzz holds 1.77 electrons, and the two across it 1.77 each on average. These counts move charge from anions to cations, so they compare only between sites with like neighbours, and to about 0.03 electron. In our tests an imbalance of under 0.2 electron followed the gradient poorly."]}, "run_times": {"this_property": ["r²SCAN+rVV10 single point with electric field gradients (8 atoms, 120 k-points): 50 s on 4 vCPUs (Intel Xeon).", "r²SCAN+rVV10 single point (8 atoms, 120 k-points): 48 s on 4 vCPUs (Intel Xeon).", "Together these used 6.5 vCPU-minutes."]}}